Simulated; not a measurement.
{"formula": "TeSe2", "space_group": "Cmmm", "property": "Bader charges", "method": {"name": "r²SCAN+rVV10, with Bader's analysis of the density", "program": "our DFT code", "known_error": "In our tests on over 100 crystals, our DFT code's and VASP's mean charges of an element differed by 0.01 e in the median, and by about 0.3 e at most, in perchlorates, where our DFT code's match a calculation with all the electrons."}, "notes": ["A Bader charge is not an oxidation state: in a salt it's usually smaller, and in an alloy it also counts how the atoms share the space.", "Our own script averages the atoms' charges, and gives any maximum of the density on a bond between two like atoms of a non-metal or metalloid to those atoms.", "Electrons between the atoms, as in an electride, count as an atom's unless the density has a maximum there.", "The values leave out spin–orbit coupling."], "structure": {"cell": {"a": 5.168, "b": 9.085, "c": 3.942}, "sites": [["Te", "2a", 0, 0, 0], ["Se", "4j", 0, 0.2196, 0.5]], "relaxed_in": "r²SCAN+rVV10", "starting_structure": "a calculated one from the Open Quantum Materials Database"}, "values": {"mean_charges_e": {"Te": 0.47, "Se": -0.24}, "mean_basin_volumes_Å3": {"Te": 35.2, "Se": 28.7}}, "ground_state": {"method": "r²SCAN+rVV10", "program": "our DFT code", "energy_above_hull_meV_per_atom": 97, "magnetic_order": "none"}, "notes_on_the_results": {"notes": ["The remaining notes are on the crystal's structure and ground state.", "The crystal lies 97 meV per atom above another structure of this formula, one from the Materials Project in space group C2, whose strongest bonds, judged by their lengths, form chains."]}, "run_times": {"this_property": ["Our DFT code, r²SCAN+rVV10 single point with Bader charges (3 atoms, 2,304 k-points): 25 s on 4 vCPUs (AMD EPYC)."]}}